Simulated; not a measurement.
{"formula": "Ca10Sn6F", "space_group": "I-42m", "property": "Mössbauer parameters", "of": {"nucleus": "119Sn"}, "method": {"name": "r²SCAN", "program": "dft", "known_error": "In our tests its isomer shifts missed 27 measured ones by 0.12 mm/s on average, and its splittings were typically a quarter off, and too large for tin(II)."}, "notes": ["The parameters are for atoms at rest. Velocities are for the γ ray of 23.87 keV. The splitting has the sign of eQVzz, for the excited level's tabulated quadrupole moment Q of −132 mb (Stone, IAEA, INDC(NDS)-0833, 2021). A site's number counts its element's sites in the structure's order.", "The isomer shift is against CaSnO₃ or SnO₂, from the density at the nucleus by a straight line that is fitted to the measured shifts of 27 sites. How well it ranks similar crystals hasn't been tested.", "Spin–orbit coupling is left out, which can move the gradients at and beside Sn. In our tests it moved some heavy elements' by next to nothing, and Bi's in Bi₂Se₃ by over half."], "values": {"sites": {"Sn1": {"isomer_shift_mm_per_s": 1.82, "quadrupole_splitting_mm_per_s": 0.6, "Vzz_1e21_V_per_m2": -7.18, "asymmetry": 0.13, "Vzz_axis": "at right angles to c"}, "Sn2": {"isomer_shift_mm_per_s": 1.89, "quadrupole_splitting_mm_per_s": -1.59, "Vzz_1e21_V_per_m2": 18.2, "asymmetry": 0.58, "Vzz_axis": "at right angles to c (towards a neighbouring Sn)"}}, "mean_isomer_shift_mm_per_s": 1.87}, "structure": {"cell": {"a": 8.176, "c": 15.057}, "sites": [["Ca", "4d", 0, 0.5, 0.25], ["Ca", "8i", 0.1603, 0.1603, 0.0993], ["Ca", "8i", 0.1775, 0.1775, 0.3917], ["Sn", "4c", 0, 0.5, 0], ["Sn", "8i", 0.1253, 0.1253, 0.7446], ["F", "2a", 0, 0, 0]], "relaxed_in": "r²SCAN", "starting_structure": "a guess, made by putting other elements into another crystal's structure, and relaxing or resizing it with learned potentials"}, "ground_state": {"method": "r²SCAN", "program": "dft", "energy_above_hull_meV_per_atom": 5, "magnetic_order": "none"}, "notes_on_the_results": {"notes": ["By Löwdin's projections, Sn1's valence shell holds 1.48 s and 3.67 p electrons, of which the p orbital along the axis of Vzz holds 1.27 electrons, and the two across it 1.20 each on average; Sn2's valence shell holds 1.42 s and 3.45 p electrons, of which the p orbital along the axis of Vzz holds 0.91 electrons, and the two across it 1.27 each on average. These counts move charge from anions to cations, so they compare only between sites with like neighbours, and to about 0.03 electron. In our tests such counts followed large changes of a gradient, but not always those of about 10%. In a few test crystals an s electron was worth about +3.6 mm/s of shift, and a p electron −0.4."]}, "run_times": {"this_property": ["r²SCAN single point with electric field gradients, 2 runs (17 atoms): 18 s (200 k-points) and 42 s (432 k-points) on 16 vCPUs (AMD EPYC).", "r²SCAN single point (17 atoms, 200 k-points): 27 s on 16 vCPUs (AMD EPYC).", "Together these used 23 vCPU-minutes."]}}